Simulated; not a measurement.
{"formula": "PrBi2O4Cl", "space_group": "P4/mmm", "property": "Seebeck coefficient against doping and temperature", "of": {"carriers": "holes"}, "method": {"name": "Boltzmann equation at a constant relaxation time, on HSE06's bands without spin–orbit coupling, as our own script fitted them to its levels and r²SCAN's", "program": "Our DFT code and BoltzTraP2 26.3.1", "known_error": "In our only tests with gaps over 1 eV in r²SCAN, on three oxides and TiCoSb, whose gaps reach 2.2 eV, it fell short of all 14 measured coefficients, typically by a third. Those tests were with spin–orbit coupling. Our checks add no k-points between the lines that a note describes, so a value can occasionally be off by several times what they show, above all where many bands cross near an edge, as in a supercell."}, "notes": ["Each mass is that of one parabolic band with as many holes and the same conductivity or Seebeck coefficient.", "The values without an axis are for grains of all orientations side by side.", "While one sign of carrier conducts, the coefficient depends on how the relaxation time changes with energy, and not on its length. The second set of values has scattering in proportion to the density of states, which in doped crystals missed measurements by more, nearly always falling short, and sometimes had the wrong sign.", "Doping only moves the Fermi level in the static crystal's bands, which is crude at 10²¹ per cm³. Phonon drag and polarons are left out, and whether the crystal can be so doped or so heated isn't calculated.", "The remaining notes are on the crystal's structure and ground state.", "Pr is calculated as trivalent, with its 4f electrons held in the core, so their moment and levels are left out. Its PAW file is pslibrary's, regenerated with an added f projector that was set by agreement with VASP.", "Pr's filled 4f level can really lie above the anions' bands, and narrow the gap greatly.", "The gap in r²SCAN is typically 20 to 30% too narrow, by our tests.", "With spin–orbit coupling a gap in r²SCAN is usually too narrow, so it needn't be nearer the real one than the gap without.", "The ground state's values with spin–orbit coupling are our DFT code's without it, plus the changes that VASP finds in r²SCAN, since our DFT code can't add it with our PAW files that hold 4f electrons in the core."], "caution": "Some of these results are doubtful; see the notes after them.", "values": {"net_doping_per_cm3": [1e+18, 1e+19, 1e+20, 1e+21], "seebeck_coefficient_microvolt_per_K": {"300 K": [577, 380, 191, 63], "600 K": [675, 478, 284, 122], "900 K": [740, 542, 346, 169]}, "seebeck_coefficient_with_scattering_by_density_of_states_microvolt_per_K": {"300 K": [528, 331, 145, 8], "600 K": [610, 412, 218, 49], "900 K": [667, 468, 272, 97]}, "seebeck_coefficient_by_axis_microvolt_per_K": {"a": {"300 K": [576, 379, 191, 66], "600 K": [678, 480, 286, 126], "900 K": [744, 546, 350, 174]}, "c": {"300 K": [579, 381, 192, 49], "600 K": [666, 467, 272, 102], "900 K": [721, 523, 327, 147]}}, "conductivity_over_relaxation_time_1e18_per_ohm_m_s": {"300 K": [0.027, 0.27, 2.6, 22], "600 K": [0.023, 0.23, 2.3, 19], "900 K": [0.019, 0.19, 1.9, 16]}, "conductivity_over_relaxation_time_by_axis_1e18_per_ohm_m_s": {"a": {"300 K": [0.032, 0.32, 3.1, 26], "600 K": [0.028, 0.28, 2.7, 23], "900 K": [0.023, 0.23, 2.3, 20]}, "c": {"300 K": [0.017, 0.17, 1.7, 13], "600 K": [0.014, 0.14, 1.4, 10], "900 K": [0.011, 0.11, 1.1, 8.7]}}, "fermi_level_below_the_valence_band_top_eV": {"300 K": [-0.11, -0.05, 0.02, 0.16], "600 K": [-0.28, -0.16, -0.03, 0.14], "900 K": [-0.48, -0.3, -0.12, 0.1]}, "conductivity_mass_in_electron_masses": {"300 K": [1.1, 1.1, 1.1, 1.3], "600 K": [1.2, 1.2, 1.2, 1.5], "900 K": [1.5, 1.5, 1.5, 1.7]}, "seebeck_mass_in_electron_masses": {"300 K": [1.9, 1.9, 1.9, 2.1], "600 K": [2.0, 2.0, 2.1, 2.3], "900 K": [2.2, 2.2, 2.3, 2.4]}, "highest_power_factor_over_relaxation_time_1e10_W_per_m_K2_s": {"300 K": 10, "600 K": 28, "900 K": 47}, "doping_at_that_power_factor_per_cm3": {"300 K": 2e+20, "600 K": 7e+20, "900 K": 1e+21}, "seebeck_coefficient_at_that_power_factor_microvolt_per_K": {"300 K": 137, "600 K": 139, "900 K": 169}, "gap_of_these_bands_eV": 2.22}, "structure": {"cell": {"a": 3.94, "c": 9.119}, "sites": [["Pr", "1a", 0, 0, 0], ["Bi", "2h", 0.5, 0.5, 0.282], ["O", "4i", 0, 0.5, 0.1642], ["Cl", "1b", 0, 0, 0.5]], "relaxed_in": "r²SCAN", "starting_structure": "a measured one from the Crystallography Open Database"}, "ground_state": {"method": "r²SCAN", "program": "our DFT code", "energy_above_hull_meV_per_atom": 0, "magnetic_order_without_4f_moments": "none"}, "notes_on_the_results": {"notes": ["The bands are r²SCAN's, corrected by a fit to HSE06's own levels at 58 k-points. Near the edges the fit misses a point that is left out of it by about 4 meV, on average.", "The bands have a gap of 2.22 eV, against a gap of 1.70 eV in r²SCAN. The 4f electrons of Pr are held in the core. That leaves out their moments, which would scatter the carriers, and their levels, which may lie in the gap and trap them.", "Within 0.3 eV of their top, the valence bands have maxima at R (2 valleys). Valleys with a barrier of under 15 meV between them count as one. Where two bands cross, the interpolation can make the crossing look like a valley.", "These bands leave out spin–orbit coupling, which our DFT code can't give with the PAW files that we made to hold 4f in the core. It would change the coefficient wherever it splits or moves a band's edge. In VASP's r²SCAN, the bands have a gap of 1.55 eV with it, and a gap of 1.69 eV without.", "The sums count the calculated bands' states within 1.2 eV of the band edges, with BoltzTraP2's limit on the Fermi function's argument (fd._FD_XMAX) set to 60. For the second set, our script finds the mean squared velocity at each energy in bins of 0.005 meV, on up to eight randomly shifted k-meshes.", "BoltzTraP2 interpolated the bands from 679 k-points that symmetry leaves distinct, and misses further points near the edges by about 1 meV. The crystal's lattice planes lie up to 9.1 Å apart, so each k-point near a band edge was put on a line of 16 across the zone, at right angles to those planes. As a check, the sums were repeated with lines of half as many, and with a Fourier series that is smoother from one line to the next, each time with other random shifts. That changes the given tables of Seebeck coefficients and conductivities by 1% or less, with a coefficient's size taken as at least 86 μV/K and at most 500.", "The highest power factor is sought among the dopings of 10¹⁷ to 10²¹ per cm³ that give the coefficient the carriers' own sign, and leave the Fermi level within 0.5 eV of the gap. At 900 K it is still rising at one of those limits.", "The remaining notes are on the crystal's structure and ground state.", "The ground state's band edges weren't searched for again with spin–orbit coupling, so its gap with that may be too wide."]}, "run_times": {"this_property": ["Our DFT code, r²SCAN single point with band energies, 5 runs (8 atoms, 64 k-points): from 6 s (bands at 10 k-points) to 16 s (bands at 115 k-points) on 4 vCPUs (AMD EPYC), summing to 47 s.", "Gaussian-process model of a hybrid's correction to the bands, 3 runs: 1 to 2 s each on 4 vCPUs (AMD EPYC), summing to 4 s.", "Our DFT code, HSE06 single point with band energies, 2 runs (8 atoms, 36 k-points, light settings): 93 s (bands at 20 k-points) and 2.4 min (bands at 28 k-points) on 16 vCPUs (AMD EPYC).", "Our DFT code, r²SCAN single point with band energies, 3 runs (8 atoms, 64 k-points): from 15 s to 20 s (both of those: bands at 171 k-points) on 16 vCPUs (Intel Xeon), summing to 52 s.", "BoltzTraP2, band interpolation and Boltzmann transport, 3 runs (8 atoms, 5 bands): from 16 s (369 irreducible k-points) to 17 s (679 irreducible k-points) on 4 vCPUs (AMD EPYC), summing to 50 s.", "BoltzTraP2, band interpolation and search for valleys (8 atoms, 5 bands, 171 irreducible k-points): 4 s on 4 vCPUs (AMD EPYC).", "Together these used 84 vCPU-minutes."]}}